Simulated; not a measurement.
{"formula": "Cs2Te3", "space_group": "Cmc2_1", "property": "point defect", "of": {"defect": "Te vacancy", "site": ["Te", "8b", 0.2495, 0.3326, 0.8516]}, "method": {"name": "DD-RSH-CAM supercell at one k-point, with the atoms held where r²SCAN+rVV10 left them after a search in PBEsol, and corrected for its size", "program": "VASP 6.6.1, with our DFT code for the band gap and the permittivities, and pydefect 0.10.1 for the correction", "known_error": "Seven anion vacancies' levels were 0.2 eV from measured ones on average."}, "notes": ["Charges from +2 to −2 were calculated, in a supercell of 50 atoms whose images lie 12.1 Å apart. There, at one mean-value k-point, away from Γ, VASP relaxed eleven defect structures with PBEsol, and then, with r²SCAN+rVV10, the best at each charge that the defect held. A relaxation stops, often at its first step in the second functional, once it is predicted to gain under 4 meV more in the first or 8 meV in the second, and that gain is counted. One that runs out of steps may have up to 50 meV left. The size correction (after Kumagai and Oba) uses a static permittivity of 6.0 to 14.5 by axis. Of two sites it is on the one that is lowest at a charge of 0, by 1.00 eV in PBEsol. Its other charges were started only there, and on another site its levels may differ.", "VASP then ran DD-RSH-CAM on four of the defect's structures and on the perfect cell, with the atoms held. Those are the states that were stable in r²SCAN or might become so, and the hybrid hasn't tested any other charge. The valence-band top is the perfect cell's highest level, moved by r²SCAN's step from its k-point to the true top, and the gap of 1.4 eV is DD-RSH-CAM's by our DFT code. These values leave out spin–orbit coupling, which narrows the ground state's gap by 0.05 eV. DD-RSH-CAM's share of exact exchange falls from 100% at short range to 13% at long range, which is the inverse of the crystal's electronic permittivity, and is half way between at 0.4 Å.", "The remaining notes are on the crystal's structure and ground state.", "Without spin–orbit coupling, a narrow gap in r²SCAN+rVV10 of a compound of Sb, Te, Hg or Tl can be too wide as well as too narrow."], "caution": "Some of these results are doubtful; see the notes after them.", "values": {"host_band_gap_eV": 1.41, "stable_charges": [2, 1, 0], "transition_levels": [{"charges": "+2/+1", "above_valence_band_eV": 0.39, "below_conduction_band_eV": 1.03}, {"charges": "+1/0", "above_valence_band_eV": 0.56, "below_conduction_band_eV": 0.86}]}, "structure": {"cell": {"a": 8.581, "b": 12.132, "c": 8.567}, "sites": [["Cs", "4a", 0, 0.0802, 0], ["Cs", "4a", 0, 0.4095, 0.2168], ["Te", "4a", 0, 0.2808, 0.6539], ["Te", "8b", 0.2495, 0.3326, 0.8516]], "relaxed_in": "r²SCAN+rVV10", "starting_structure": "a calculated one from the Materials Project"}, "ground_state": {"method": "r²SCAN+rVV10", "program": "our DFT code", "energy_above_hull_meV_per_atom": 0, "magnetic_order": "none"}, "notes_on_the_results": {"notes": ["As the Fermi level rises through the gap, the defect's charge goes from +2 to +1, then 0. (+2/+1) lies 0.39 eV above the valence-band top and 1.03 eV below the conduction-band bottom. (+1/0) lies 0.56 eV above the valence-band top and 0.86 eV below the conduction-band bottom. No negative state was found to be stable in the gap (though the crossing (0/−2) lies only 0.08 eV inside the conduction band).", "Counting from the valence-band top, the study from r²SCAN+rVV10's energies, in HSE06's gap of 1.2 eV, has (+2/+1) at 0.27 eV; (+1/0) at 0.41 eV. That puts (+2/+1) 0.89 eV and (+1/0) 0.75 eV below HSE06's conduction-band bottom.", "At a charge of 0, its nearest Te (at first 2.80 Å away) moves about 0.25 Å inwards. At a charge of +1, with one unpaired electron and 77% of the atoms' spin on three Te, its nearest Te (at first 2.80 Å away) moves about 0.45 Å outwards. At a charge of +2, its nearest Te (at first 2.80 Å away) moves about 0.85 Å outwards.", "The charge +1 is stable by only 0.09 eV, which is within this method's error, so it may not be stable at all."]}, "run_times": {"this_property": ["Our DFT code, r²SCAN DFPT permittivity and Born charges with their ground state (10 atoms, 60 k-points, 84-point k-mesh for the density and further k-points of its own for the field's response): 3.6 min on 4 vCPUs (AMD EPYC 9R45).", "Our DFT code, RPA@r²SCAN dielectric matrix at one q-point with its ground state (10 atoms, 2 k-points, 1,860 empty bands, 150 eV screening cutoff): 96 s on 16 vCPUs (AMD EPYC).", "Our DFT code, DD-RSH-CAM single point (10 atoms, 48 k-points): 59 s on 32 vCPUs (AMD EPYC).", "Our DFT code, DD-RSH-CAM's screened stand-in single point with band energies (10 atoms, 48 k-points, bands at 3 k-points): 3.0 min on 32 vCPUs (Intel Xeon).", "Our DFT code, r²SCAN single point, 2 runs (10 atoms): 14 s (3×3×3 k-mesh) and 29 s (90 k-points) on 4 vCPUs (AMD EPYC).", "Our DFT code, r²SCAN single point with band energies (10 atoms, 60 k-points, bands at 78 k-points): 23 s on 16 vCPUs (AMD EPYC).", "Our DFT code, r²SCAN single point with band energies (10 atoms, 60 k-points, bands at 17 k-points): 37 s on 4 vCPUs (AMD EPYC).", "Our DFT code, HSE06 single point with band energies (10 atoms, 48 k-points, bands at 3 k-points): 2.4 min on 32 vCPUs (Intel Xeon).", "Our DFT code, r²SCAN single point with band energies (10 atoms, 48 k-points, bands at 4 k-points): 20 s on 4 vCPUs (AMD EPYC).", "Our DFT code, r²SCAN DFPT Γ-point phonons, permittivity and Born charges with their ground state (10 atoms, 60 k-points, 240-point k-mesh for the density and further k-points of its own for the field's response): 5.3 min on 16 vCPUs (Intel Xeon).", "pydefect, finite-size charge corrections, 14 runs: 2 to 3 s each on 4 vCPUs, summing to 33 s.", "Its runs, timed or not, include those on the perfect crystal, and the semilocal search for the defect's structures."]}}